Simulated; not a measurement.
{"title": "H₂O₂ replacing H on (*Si)₃SiH, on Si(111), with one H on each top Si atom", "sort": "exchange of an end group", "process": "chemical etching, by neutral molecules or atoms in a vacuum, with no ions, light or solvent", "equation": "(*Si)₃SiH + H₂O₂(g) → (*Si)₃Si(OH) + H₂O(g)", "notation": "A star marks an atom that is bound to the rest of the solid, a dot a dangling bond, and (g) one molecule or atom in the gas.", "surface": "Si(111), with one H on each top Si atom.", "molecules": ["H₂O₂, hydrogen peroxide"], "series": [{"series": "A molecule breaks one of a surface atom's bonds (the proton's relay: none; the surface: Si(111), with one H on each top Si atom; the site: 1; the bond: to H; the atom's end groups: H; the atom's bonds to the solid: 3)", "what_changes": "the etchant", "here": "H₂O₂"}, {"series": "A molecule breaks one of a surface atom's bonds (the etchant: H₂O₂; the proton's relay: none; the atom's end groups: H; the atom's bonds to the solid: 3; the kind of bond: an end group's)", "what_changes": "the surface and its site", "here": "Si(111), with one H on each top Si atom; site 1; (*Si)₃SiH; bond to H"}], "method": {"slab": "The slab was cut from the bulk crystal, with 3 bilayers and an H-capped back. The lowest bilayer and its H are held. For this record DFT relaxed all but the 27 held atoms of the slab's 72 (Si₅₄H₁₈), in a periodic cell of 11.53 by 11.53 Å at 120° (1.15 nm²) that is 22.5 Å high.", "dft": "Plane-wave PAW DFT, with a cutoff of 540 eV (around which the plane waves fade out), a 2×2 mesh of k-points shifted from Γ by 0.5 and 0.5 of a step, Gaussian smearing of 0.01 eV and a dipole correction. Each gas is one molecule in a box, at the same cutoff. Structures were converged on r²SCAN+rVV10's own forces, to 0.03 eV/Å unless a doubt says otherwise, by our optimiser, in which a learned potential only chooses the next point. Each energy is then a single point with a search for lower electronic states, magnetic ones included. The values in HSE06-D3(BJ), rev-vdW-DF2, RPBE and ωB97M-V are such single points on r²SCAN+rVV10's structures, and not those methods' own minima or saddles. RPBE has no dispersion term, so can put a state that dispersion binds, as it does a large adsorbed molecule, far too high. The values on a finer k-mesh are single points on the same structures.", "search": "Paths were searched with the potential PET-MAD (PET-MAD-S 1.6, learned from r²SCAN without spin), with D3(BJ) added. From 1 choice of reacting atoms it relaxed 80 poses with the bonds half made, tried to climb from 16 of them to saddles, and drove the bonds from 26 other starts, and found 0 paths. A path, or another reaction altogether, may exist. Beside those counts, a second search from 40 new starts, with another learned potential, offered DFT no further path. Paths that begin after some other reaction were refused. The lowest product was also sought by a second search, from new starts. In a further try DFT led the etchant to the bond along 2 open lines, which PET-MAD had helped to choose. On a line, one of the etchant's atoms was held near points 0.2 Å apart while the rest relaxed roughly, and was then let go. Saddles were sought freely from the humps of any line that ended as asked. Of 2 starts, none gave the step's new bonds with no other change, and 2 took the etchant to another atom or bond.", "zero_point_terms": "They are harmonic, from the vibrations of 11 atoms at and around the reacting bonds, with all the others held.", "warnings": "The optimiser's points go through the program's interface for dynamics, which can warn of a trajectory's energy whenever the search jumps to an unrelated structure. A real change of electronic state at a given structure shows against its single point, and is then listed as a doubt."}, "known_errors": ["Where 17 saddles from the same search were set against experiments, mostly for small molecules on silicon and metals, r²SCAN+rVV10's energy from the gas was off by 0.38 eV on average (70% of their mean size), and too low in 16. Against seven measured activation energies of eliminations from silanes, halodisilanes and germanes in the gas, r²SCAN+rVV10 with zero-point terms was off by 0.18 eV on average (8%), and missed our mark on the changes between like reactions (0.28 eV off, or about 100% of their mean size). On those molecules ωB97M-V (7%) and CCSD(T) (5%) met our marks. The highest step of one atom's removal didn't predict the measured activation energies of eight whole etches of Si and SiO₂, and missed our mark. Three of those, all by halogens or their atoms, had a stage for which no path to a stable product was found, and the other five were off by 0.8 eV on average (about 80%).", "In a random 44 steps with a whole barrier, a harder search from another seed moved that by a mean 0.04 eV (3%), and lowered no highest saddle by over 0.05 eV, but in two it found only a barrier 0.3 or 0.5 eV (5 or 48%) higher. Of eight with a partial or stray path, it lowered one by 1.05 eV (75% of those barriers' mean). Of 11 with no barrier, it gave a saddle in one. ", "Energies are electronic ones, extrapolated to no smearing, with no zero-point, thermal or entropy terms and no spin–orbit coupling. They hold for this slab and coverage, and the slab's size wasn't varied for this case."], "doubts": ["In this step both of the molecule's halves form new bonds. A step in which one atom is taken and the rest escapes as a radical wasn't searched, and may be easier."], "reacting_bonds": {"mechanism_searched": "The reacting Si atom gains OH, and the H atom from which it parts gains OH.", "where_the_product's_search_began": "directly", "bonds_to_form": ["Si46–O73", "H64–O74"], "bonds_to_break": ["O73–O74", "Si46–H64"]}, "outcome": "No path for this step was found, so the barrier is unknown. The search ended thus: “The search with the potential found no path.” The product is the lowest that a separate search with the potential found, relaxed by DFT.", "values": [{"quantity": "barrier", "definition": "No path was found.", "eV": null}, {"quantity": "reaction energy", "definition": "The energy of the products apart less that of the reactants apart. It's negative where the step releases energy.", "eV": {"r²SCAN+rVV10": -4.24, "HSE06-D3(BJ)": -4.21, "rev-vdW-DF2": -4.03, "RPBE": -3.87, "ωB97M-V": -4.27, "r²SCAN+rVV10 on a finer k-mesh": -4.24}, "agreement": "The slab's 4 methods with dispersion agree on the sign, and span 0.24 eV, or 6% of r²SCAN+rVV10's value. RPBE, without dispersion, has the same sign as r²SCAN+rVV10.", "zero_point_term_to_add_eV": {"r²SCAN+rVV10": 0.02}}], "states": {"about": "All of these are r²SCAN+rVV10's, unless a key names another method. An atom's number is its place in the cell, and a bonded neighbour is any atom within about 1.3 times the sum of the covalent radii, which at a saddle can be a mere contact. Stiff vibrations are the harmonic ones above 1300 cm⁻¹, of the atoms around the reacting bonds alone. Bader's charges are left out where their basins were doubtful, and on a slab with covalent bonds between like atoms, where their signs can mislead. Löwdin's are on another scale, and are too positive by the electrons that their orbitals miss, as their mean shows. A slab's gap and edges are those of the whole thin slab at its k-points, surface states and underside included, so they aren't the material's own. Those points omit Γ, so they can overstate even the slab's gap, and serve only to compare states. Where a molecule has no bound empty level, its LUMO is a state of its box. The dipole is the whole cell's, and is positive where its positive end is on top.", "in_order": [{"state": "the surface before the step", "is": "a minimum", "lengths_Å": {"Si46–H64": 1.49}, "stiff_vibrations_per_cm": [2146, 2150], "bonded_neighbours_Å": {"Si46": "H64 1.49, Si45 2.34, Si37 2.35, Si43 2.35", "H64": "Si46 1.49"}, "loewdin_charges_e": {"Si46": 0.15, "H64": -0.05, "mean of all atoms": 0.04}, "gap_eV": {"r²SCAN+rVV10": 1.42, "HSE06-D3(BJ)": 1.85}, "band_edges_from_the_vacuum_eV": {"r²SCAN+rVV10": {"highest_filled": -5.04, "lowest_empty": -3.62}, "HSE06-D3(BJ)": {"highest_filled": -5.27, "lowest_empty": -3.42}}, "dipole_e_Å": 0.0}, {"state": "the arriving gas", "is": "a molecule of H₂O₂", "lengths_Å": {"O73–O74": 1.45}, "stiff_vibrations_per_cm": [1335, 1441, 3755, 3759], "bonded_neighbours_Å": {"O73": "H75 0.97, O74 1.45", "O74": "H76 0.97, O73 1.45"}, "loewdin_charges_e": {"O73": -0.36, "O74": -0.36, "mean of all atoms": 0.04}, "homo_lumo_gap_eV": {"r²SCAN+rVV10": 5.96, "HSE06-D3(BJ)": 7.36}}, {"state": "the surface after the step", "is": "a minimum", "lengths_Å": {"Si46–O73": 1.66}, "stiff_vibrations_per_cm": [2146, 3839], "bonded_neighbours_Å": {"Si46": "O73 1.66, Si45 2.34, Si37 2.35, Si43 2.35", "O73": "H75 0.96, Si46 1.66"}, "loewdin_charges_e": {"Si46": 0.64, "O73": -0.74, "mean of all atoms": 0.04}, "gap_eV": {"r²SCAN+rVV10": 1.41, "HSE06-D3(BJ)": 1.84}, "band_edges_from_the_vacuum_eV": {"r²SCAN+rVV10": {"highest_filled": -4.97, "lowest_empty": -3.56}, "HSE06-D3(BJ)": {"highest_filled": -5.21, "lowest_empty": -3.38}}, "dipole_e_Å": 0.04}, {"state": "the leaving gas", "is": "a molecule of H₂O", "lengths_Å": {"H64–O74": 0.96}, "stiff_vibrations_per_cm": [1642, 3811, 3914], "bonded_neighbours_Å": {"H64": "O74 0.96", "O74": "H76 0.96, H64 0.96"}, "loewdin_charges_e": {"H64": 0.43, "O74": -0.73, "mean of all atoms": 0.04}, "homo_lumo_gap_eV": {"r²SCAN+rVV10": 7.22, "HSE06-D3(BJ)": 7.97}}]}, "structures": {"about": "Positions in Å of the reacting groups and the atoms that hold them, with the vacuum along +z. The minima and saddles are r²SCAN+rVV10's. The slab is periodic in its plane, so two bonded atoms may be printed a cell apart.", "the surface before the step": "Si37 5.77 5.55 13.77; Si43 1.93 5.55 13.77; Si45 3.85 2.22 13.77; Si46 3.85 4.44 14.53; H64 3.85 4.44 16.03", "the surface after the step": "Si37 5.76 5.54 13.76; Si43 1.93 5.54 13.76; Si45 3.84 2.21 13.77; Si46 3.85 4.42 14.55; O73 3.85 4.32 16.21; H75 3.87 5.14 16.70"}, "run_times": ["search for the step's paths with the learned potential PET-MAD and D3(BJ), 2 runs (76 atoms): 2,286 to 4,864 s each on 16 vCPUs (AMD EPYC).", "starts for a second search with the learned potential PET-MAD and D3(BJ), 2 runs (76 atoms): 166 to 249 s each on 8 vCPUs (AMD EPYC, Intel Xeon).", "searches for saddles and their ends with a learned potential, and not DFT, 2 runs (76 atoms): 155 to 196 s each on one shared H100.", "search for the lowest product with the learned potential PET-MAD and D3(BJ) (76 atoms): 159 s on 16 vCPUs (AMD EPYC).", "r²SCAN+rVV10 relaxation, with the learned potential PET-MAD choosing the steps, 10 runs (72 to 76 atoms): 26 to 86 s each on 16 vCPUs (AMD EPYC, Intel Xeon).", "r²SCAN+rVV10 single point, with a search for lower electronic states, 19 runs (72 to 76 atoms): 43 to 325 s each on 16 vCPUs (AMD EPYC, Intel Xeon).", "r²SCAN+rVV10 relaxation of a molecule in the DFT code, with the learned potential PET-MAD choosing the steps, 2 runs (3 to 4 atoms): 22 to 34 s each on 8 vCPUs (AMD EPYC, Intel Xeon).", "r²SCAN+rVV10 single point of a molecule in the DFT code, with a search for lower electronic states, 4 runs (3 to 4 atoms): 22 to 24 s each on 8 vCPUs (AMD EPYC).", "first guesses at the step's saddles with the learned potential PET-MAD and D3(BJ) (76 atoms): 180 s on 16 vCPUs (Intel Xeon).", "relaxations with a learned potential, and not DFT (73 atoms): 25 s on one shared H100.", "checks of the proposed structures with the learned potential PET-MAD and D3(BJ) (76 atoms): 17 s on 8 vCPUs (AMD EPYC).", "rev-vdW-DF2 single point of a molecule in the DFT code, with a search for lower electronic states, 2 runs (3 to 4 atoms): 14 to 17 s each on 8 vCPUs (AMD EPYC).", "RPBE single point of a molecule in the DFT code, with a search for lower electronic states, 2 runs (3 to 4 atoms): 11 s each on 8 vCPUs (AMD EPYC).", "HSE06-D3(BJ) single point of a molecule in the DFT code, with a search for lower electronic states, 2 runs (3 to 4 atoms): 16 to 21 s each on 8 vCPUs (AMD EPYC).", "ωB97M-V single point of a molecule in the DFT code, with a search for lower electronic states, 2 runs (3 to 4 atoms): 49 to 61 s each on 8 vCPUs (AMD EPYC).", "rev-vdW-DF2 single point, with a search for lower electronic states, 3 runs (72 to 73 atoms): 30 to 48 s each on 16 vCPUs (AMD EPYC).", "RPBE single point, with a search for lower electronic states, 3 runs (72 to 73 atoms): 24 to 43 s each on 16 vCPUs (AMD EPYC, Intel Xeon).", "HSE06-D3(BJ) single point, with a search for lower electronic states, 3 runs (72 to 73 atoms): 12 to 21 s each on one H200.", "ωB97M-V single point, with a search for lower electronic states, 2 runs (72 to 73 atoms): 30 to 31 s each on one H200.", "r²SCAN+rVV10 force constants by finite differences in the DFT code, 6 runs (72 to 76 atoms): 190 to 5,276 s each on 16 vCPUs (AMD EPYC, AMD EPYC 9755, Intel Xeon 6975P-C).", "r²SCAN+rVV10 force constants by finite differences in the DFT code, 2 runs (3 to 4 atoms): 55 to 80 s each on 8 vCPUs (AMD EPYC).", "single points on a second search's paths with the learned potential PET-MAD and D3(BJ) (76 atoms): 49 s on 4 vCPUs (AMD EPYC).", "r²SCAN+rVV10 search for saddles and their ends in the DFT code, with the learned potential PET-MAD choosing the steps, 2 runs (76 atoms): 918 to 3,232 s each on 16 vCPUs (AMD EPYC).", "rev-vdW-DF2 single points on 3 structures in the DFT code, with a search for lower electronic states (76 atoms): 118 s on 16 vCPUs (AMD EPYC).", "RPBE single points on 3 structures in the DFT code, with a search for lower electronic states (76 atoms): 86 s on 16 vCPUs (AMD EPYC).", "HSE06-D3(BJ) single points on 3 structures in the DFT code, with a search for lower electronic states (76 atoms): 39 s on one H200.", "r²SCAN+rVV10 single points on 3 structures in the DFT code, with a search for lower electronic states (76 atoms): 852 s on 16 vCPUs (Intel Xeon).", "search for open lines to the bond with the learned potential PET-MAD and D3(BJ) (76 atoms): 350 s on 16 vCPUs (Intel Xeon).", "r²SCAN+rVV10 search for a direct attack in the DFT code, with the learned potential PET-MAD choosing the steps, 2 runs (76 atoms): 277 to 1,139 s each on 16 vCPUs (AMD EPYC, Intel Xeon)."]}